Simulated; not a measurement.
{"formula": "Na3B3O5(OH)2", "space_group": "Pnma", "property": "a calculation that gave no result", "of": {"calculation": "Bader's analysis"}, "method": {"name": "Bader's analysis, for the crystal as relaxed in r²SCAN", "program": "dft"}, "notes": ["The remaining notes are on the crystal's structure and ground state.", "The gap in r²SCAN is typically 20 to 30% too narrow, by our tests."], "structure": {"cell": {"a": 8.862, "b": 7.11, "c": 9.53}, "sites": [["Na", "4c", 0.0368, 0.25, 0.1696], ["Na", "8d", 0.2285, 0.5022, 0.8031], ["H", "8d", 0.0844, 0.6208, 0.1081], ["B", "4c", 0.1773, 0.25, 0.5196], ["B", "4c", 0.4047, 0.25, 0.0426], ["B", "4c", 0.4857, 0.25, 0.7845], ["O", "4c", 0.061, 0.25, 0.4201], ["O", "4c", 0.1395, 0.25, 0.6597], ["O", "4c", 0.3008, 0.25, 0.1421], ["O", "4c", 0.3211, 0.25, 0.4755], ["O", "4c", 0.3733, 0.25, 0.8994], ["O", "8d", 0.0338, 0.5806, 0.195]], "relaxed_in": "r²SCAN", "starting_structure": "a measured one from the Crystallography Open Database"}, "ground_state": {"method": "r²SCAN", "program": "dft", "energy_above_hull_meV_per_atom": 0, "magnetic_order": "none"}, "notes_on_the_results": {"notes": ["The DFT code has no result, since this run didn't finish."]}, "run_times": {"this_calculation": ["r²SCAN single point with Bader charges, stopped by an error, 3 runs (60 atoms, 72 k-points): 2.3 to 3.6 min each on 16 vCPUs (AMD EPYC), summing to 8.6 min."]}}